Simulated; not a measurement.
{"material": "amorphous Si₅₃B₃₀Al₁₇ oxide", "family": "silicate glasses and oxynitrides", "design": {"base": "Si", "second": "B", "second_percent": 30, "third": "Al", "third_percent": 17, "fourth": null, "fourth_percent": 0, "nitrogen": 0}, "nominal_atomic_percent": {"Al": 6.15, "B": 10.85, "O": 63.83, "Si": 19.17}, "method": "One cell of this glass, which learned potentials quenched from the melt and DFT then relaxed. One cell's values scatter about the glass's. Springs kept the hot anions from pairing. So fast a quench leaves more disorder than a real glass has, and the composition may really crystallise or unmix. VASP then calculated the cells in r²SCAN+rVV10 at one k-point, without spin. A cell counts as relaxed if no force is over 0.15 eV/Å. A learned potential proposes how the ions follow a strain or a field, and directions in which it slides are pinned. That can leave one cell's modulus a fifth too high. The moduli are Voigt's averages, an upper bound. Neighbours are counted within 1.32 times the cation's usual distance to its three nearest anions, and their means are over the cations. The mean bond length averages each kind of bond's median. The formation energy is from the elements' crystals and molecules, whose runs had their own cutoff and k-meshes, with no correction. The electrons' responses are plain r²SCAN's. The spectrum is of independent electrons on a finer mesh, with the empty bands raised by HSE06's shift. Tauc's line is fitted where α is 30,000 to 200,000 per cm, and no gap is given where it ends well below the cells' lowest transitions. The index is at 633 nm, from ε∞ in a finite field, with that spectrum's dispersion.", "check_against_measurements": {"summary": "Against measurements on dense films and bulk glasses of oxides and oxynitrides, this method's mean error, and its root-mean-square error in a change, were: density 1% low and 5% (45 cases); Young's modulus 18% low and 21% (29 cases); index 1% high and 3% (34 cases); dielectric constant κ 3% low and 37% (76 cases); Tauc gap 13% low and 23% (31 cases, and 1 with no value). Over amorphous materials of all sorts, they were 1% high and 2% for 50 bond lengths, and 1% high and 13% for 53 coordination numbers. No formation energy or thermal conductivity was compared.", "properties": {"density": {"bar": "met", "least_change_taken_as_resolved": "12%"}, "Young's modulus": {"bar": "missed, with an error in a change of 21% (23% among films), against a bar of 11% and 64% for predicting no change", "least_change_taken_as_resolved": "26%"}, "refractive index": {"bar": "missed, with an error in a change of 4.1% among films, against a bar of 3.5% and 19% for predicting no change", "least_change_taken_as_resolved": "7%"}, "dielectric constant κ": {"bar": "missed, with an error in a change of 37% (45% among films), against a bar of 15% and 90% for predicting no change", "least_change_taken_as_resolved": "57%"}, "Tauc gap": {"bar": "missed, with an error in a change of 23%, against a bar of 9% and 39% for predicting no change", "least_change_taken_as_resolved": "26%"}, "mean bond length": {"bar": "missed, with an error in a change of 2.7% among films, against a bar of 2% and 22% for predicting no change", "least_change_taken_as_resolved": "4%"}, "mean coordination number": {"bar": "missed, with an error in a change of 13% (15% among films), against a bar of 10% and 69% for predicting no change", "least_change_taken_as_resolved": "17%"}}}, "atoms_in_the_cell": {"Al": 6, "B": 12, "O": 65, "Si": 19}, "density_g_per_cm3": 2.248, "youngs_modulus_gpa": 72.657, "mean_coordination": 3.676, "mean_bond_length_angstrom": 1.574, "formation_energy_ev_per_atom": -2.845, "static_dielectric_constant": 4.097, "refractive_index": 1.497, "tauc_gap_ev": 7.263, "bulk_modulus_gpa": 43.54, "shear_modulus_gpa": 29.732, "electronic_dielectric_constant": 2.215, "hse06_gap_between_levels_at_gamma_ev": 6.658, "failures": [], "structure_from_the_learned_potential": {"cubic_cell_side_angstrom": 11.134, "positions_angstrom": {"Al": [[9.306, 4.632, 9.582], [9.744, 1.706, 3.274], [6.115, 3.02, 1.15], [8.1, 8.444, 5.674], [3.431, 9.983, 3.224], [6.073, 6.049, 2.266]], "B": [[8.397, 6.33, 7.308], [0.218, 6.124, 8.224], [10.577, 5.06, 3.347], [9.839, 6.207, 5.305], [4.456, 4.864, 9.067], [0.733, 1.07, 1.546], [2.873, 11.076, 0.98], [9.783, 8.115, 3.49], [0.19, 2.054, 5.545], [9.746, 10.58, 6.779], [6.715, 5.12, 8.202], [3.898, 10.795, 7.734]], "O": [[6.523, 4.952, 6.862], [1.16, 8.108, 0.586], [8.968, 2.75, 2.125], [10.763, 5.524, 4.636], [4.463, 7.999, 5.782], [9.357, 5.24, 2.759], [3.092, 4.205, 3.367], [10.843, 10.068, 7.372], [2.937, 0.322, 7.039], [9.366, 0.881, 6.845], [2.026, 6.649, 2.737], [6.992, 4.493, 1.873], [1.22, 5.311, 7.753], [4.689, 6.018, 1.269], [0.168, 2.571, 6.854], [9.019, 4.619, 0.134], [9.304, 5.744, 6.462], [10.775, 1.039, 9.026], [6.305, 0.08, 0.012], [1.882, 8.775, 6.522], [4.59, 3.485, 0.548], [8.917, 0.605, 10.895], [0.296, 1.542, 0.322], [8.879, 9.043, 3.111], [2.339, 4.773, 0.958], [4.527, 8.662, 3.285], [6.795, 0.458, 6.355], [11.104, 7.377, 7.617], [5.84, 4.944, 9.189], [7.356, 0.923, 8.863], [0.491, 4.489, 2.714], [9.381, 7.457, 4.76], [8.542, 0.778, 4.202], [4.137, 10.78, 1.631], [3.014, 2.451, 5.416], [10.914, 7.818, 2.898], [1.372, 8.951, 9.136], [7.792, 7.489, 7.07], [6.77, 8.54, 4.489], [7.655, 2.813, 5.676], [7.055, 7.488, 2.029], [10.972, 10.195, 10.809], [0.985, 0.936, 5.334], [3.378, 11.099, 4.507], [2.917, 5.09, 5.71], [3.849, 4.404, 7.939], [6.617, 10.186, 2.375], [8.882, 9.892, 6.056], [5.898, 1.603, 2.151], [5.188, 3.702, 4.994], [8.015, 5.6, 8.507], [10.508, 2.555, 4.624], [5.56, 6.276, 3.951], [11.043, 0.81, 2.544], [1.919, 9.332, 2.746], [4.904, 0.331, 8.352], [3.251, 6.889, 7.708], [9.33, 3.172, 8.603], [7.122, 2.576, 10.932], [3.691, 5.348, 10.046], [2.512, 10.32, 11.048], [2.113, 0.82, 1.655], [3.983, 9.443, 7.874], [5.768, 2.573, 7.413], [10.56, 5.726, 9.202]], "Si": [[0.711, 8.808, 7.662], [10.486, 0.592, 10.557], [7.427, 1.085, 10.482], [8.662, 4.234, 1.641], [2.747, 5.406, 7.279], [6.252, 3.496, 6.177], [2.593, 0.889, 5.543], [6.19, 1.057, 7.766], [2.002, 5.039, 2.494], [8.041, 1.221, 5.621], [5.196, 7.754, 4.389], [7.28, 8.822, 2.84], [3.565, 3.855, 4.867], [5.774, 0.147, 1.54], [1.276, 7.986, 2.218], [3.878, 4.905, 0.463], [10.222, 2.056, 7.918], [3.387, 8.286, 6.94], [1.221, 9.367, 10.691]]}}, "structure_relaxed_by_dft": {"cubic_cell_side_angstrom": 11.127, "positions_angstrom": {"Al": [[9.296, 4.646, 9.584], [9.74, 1.71, 3.28], [6.105, 3.025, 1.151], [8.097, 8.444, 5.68], [3.434, 9.972, 3.231], [6.068, 6.047, 2.257]], "B": [[8.392, 6.325, 7.309], [0.206, 6.132, 8.201], [10.568, 5.053, 3.359], [9.85, 6.21, 5.317], [4.44, 4.847, 9.052], [0.728, 1.08, 1.549], [2.873, 11.07, 0.983], [9.787, 8.106, 3.491], [0.192, 2.062, 5.545], [9.752, 10.583, 6.769], [6.706, 5.107, 8.192], [3.894, 10.787, 7.738]], "O": [[6.519, 4.95, 6.847], [1.168, 8.097, 0.582], [8.959, 2.75, 2.131], [10.771, 5.527, 4.639], [4.484, 7.988, 5.788], [9.339, 5.233, 2.782], [3.08, 4.183, 3.353], [10.86, 10.084, 7.351], [2.923, 0.311, 7.043], [9.362, 0.895, 6.839], [2.027, 6.632, 2.732], [6.982, 4.495, 1.869], [1.198, 5.318, 7.708], [4.672, 6.003, 1.276], [0.172, 2.573, 6.86], [9.025, 4.64, 0.148], [9.309, 5.739, 6.47], [10.755, 1.039, 9.022], [6.299, 0.088, 0.023], [1.898, 8.767, 6.507], [4.584, 3.477, 0.53], [8.91, 0.59, 10.899], [0.282, 1.556, 0.326], [8.883, 9.028, 3.091], [2.323, 4.756, 0.944], [4.529, 8.652, 3.288], [6.791, 0.452, 6.361], [11.091, 7.394, 7.599], [5.827, 4.921, 9.173], [7.35, 0.945, 8.867], [0.478, 4.483, 2.705], [9.39, 7.464, 4.769], [8.546, 0.774, 4.203], [4.137, 10.781, 1.648], [3.01, 2.446, 5.421], [10.913, 7.804, 2.891], [1.383, 8.948, 9.123], [7.777, 7.477, 7.062], [6.778, 8.526, 4.48], [7.651, 2.808, 5.668], [7.041, 7.491, 2.014], [10.984, 10.195, 10.803], [0.981, 0.937, 5.336], [3.383, 11.086, 4.514], [2.918, 5.091, 5.69], [3.82, 4.384, 7.929], [6.616, 10.192, 2.392], [8.881, 9.891, 6.057], [5.893, 1.614, 2.162], [5.181, 3.695, 4.974], [8.005, 5.588, 8.503], [10.503, 2.567, 4.622], [5.571, 6.263, 3.946], [11.034, 0.812, 2.551], [1.925, 9.319, 2.752], [4.897, 0.342, 8.354], [3.252, 6.873, 7.702], [9.319, 3.183, 8.609], [7.13, 2.581, 10.944], [3.681, 5.346, 10.032], [2.524, 10.303, 11.05], [2.113, 0.827, 1.645], [3.992, 9.432, 7.876], [5.761, 2.577, 7.398], [10.547, 5.739, 9.19]], "Si": [[0.722, 8.817, 7.647], [10.479, 0.592, 10.554], [7.427, 1.089, 10.486], [8.654, 4.236, 1.648], [2.733, 5.397, 7.261], [6.246, 3.497, 6.157], [2.589, 0.883, 5.549], [6.183, 1.064, 7.768], [1.991, 5.022, 2.482], [8.038, 1.215, 5.623], [5.204, 7.743, 4.389], [7.282, 8.822, 2.832], [3.556, 3.846, 4.856], [5.768, 0.154, 1.553], [1.279, 7.973, 2.216], [3.862, 4.897, 0.453], [10.214, 2.068, 7.92], [3.399, 8.272, 6.939], [1.233, 9.356, 10.68]]}}, "run_times": ["melt and quench on the learned potential PET-MAD-S 1.6 (with VASP's single points, to correct its pressure), 5 runs (97 to 102 atoms): 5,154 to 6,403 s each on 4 vCPUs (AMD EPYC).", "r²SCAN+rVV10 relaxation in VASP, 6 runs (97 to 102 atoms): 203 to 426 s each on 16 vCPUs (AMD EPYC, Intel Xeon).", "r²SCAN response to a field in VASP, 4 runs (97 to 102 atoms): 611 to 1,611 s each on 16 vCPUs (AMD EPYC, Intel Xeon).", "r²SCAN response to a field in VASP (again, by damped steps, as the Born charges had missed their sum rule), 4 runs (97 to 102 atoms): 1,085 to 2,347 s each on 16 vCPUs (AMD EPYC, Intel Xeon).", "r²SCAN+rVV10 force constants in VASP, 4 runs (97 to 102 atoms): 500 to 812 s each on 16 vCPUs (AMD EPYC).", "r²SCAN+rVV10 elastic constants in VASP, 6 runs (97 to 102 atoms): 584 to 1,267 s each on 16 vCPUs (AMD EPYC, Intel Xeon).", "HSE06 levels in VASP, 4 runs (97 to 102 atoms): 117 to 167 s each on 16 vCPUs (AMD EPYC, Intel Xeon).", "r²SCAN optical spectrum in VASP, 4 runs (97 to 102 atoms): 427 to 579 s each on 16 vCPUs (AMD EPYC, Intel Xeon).", "melt and quench on the learned potential PET-MAD-S 1.6 (102 atoms): 4,492 s on 4 vCPUs (AMD EPYC)."]}